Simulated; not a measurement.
{"formula": "LaCu3O4", "space_group": "Pm-3n", "property": "magnetic moments under pressure", "method": {"name": "r²SCAN, from cells of slightly less and more volume with the shape and atoms relaxed, at 0 K", "program": "dft", "known_error": "In our tests of r²SCAN on three strongly magnetic metals, the net moment's fall with pressure was within 12% of the measured one in two of them, but three times too small in YFe₂, and in 29 crystals whose d ln m/d ln V was 1 or more, another meta-GGA found no magnetic order in half, and typically differed by a factor of two in the rest."}, "notes": ["The remaining notes are on the crystal's structure and ground state.", "r²SCAN binds monovalent Cu in oxides too weakly against divalent Cu and the metal, by about 0.1 eV for each Cu atom in our test against measurement. So it makes Cu₂O unstable against CuO and Cu, though the real one is stable.", "Without a U, r²SCAN can turn an insulating oxide or halide with moments into a metal.", "r²SCAN can give a metal moments that are too large, or that the real one lacks, and can choose the wrong order."], "caution": "Some of these results are doubtful; see the notes after them.", "values": {"log_moment_slope_with_log_volume": 0.39, "hydrostatic_bulk_modulus_GPa": 164}, "structure": {"cell": {"a": 5.747}, "sites": [["La", "2a", 0, 0, 0], ["Cu", "6c", 0.25, 0, 0.5], ["O", "8e", 0.25, 0.25, 0.25]], "relaxed_in": "r²SCAN", "starting_structure": "a calculated one from the Alexandria database"}, "ground_state": {"method": "r²SCAN", "program": "dft", "energy_above_hull_meV_per_atom": 65, "magnetic_order": "antiferromagnetic"}, "notes_on_the_results": {"notes": ["With 2% less and more volume (steps of 0.02 in ln V), and the shape and atoms relaxed, in the same magnetic order, the pressure changes by +3.42 and −3.13 GPa, which is a bulk modulus of 164 GPa.", "The integral of the spin density's size, which is 0.22 μB per atom, changes by −0.79% when squeezed and by +0.76% when stretched, so d ln m/d ln V is 0.39.", "Its elastic constants didn't settle whether the structure is mechanically stable, and these results are for it with its symmetry kept.", "The remaining notes are on the crystal's structure and ground state.", "In its magnetic order, a distortion shifts atoms by up to 0.01 Å, which is averaged out in the structure that is given."]}, "run_times": {"this_property": ["r²SCAN relaxation in a fixed cell, 7 runs (32 atoms, 216 k-points, spin-polarised): from 1.9 min (3 steps) to 2.6 min (5 steps) on 16 vCPUs (AMD EPYC), summing to 15 min."]}}